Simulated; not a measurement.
{"formula": "SrMgPd", "space_group": "Pnma", "property": "surface energy and work function", "of": {"face": "(1 0 1)", "termination": "SrPd, with Sr at 0.30 Å beneath it as cut"}, "method": {"name": "r²SCAN on a slab", "program": "dft", "known_error": "In our r²SCAN tests, work functions were 0.2 eV too low on average and up to 0.7 (37 faces of 16 crystals), and five elements' mean surface energies within 21% of measurement; compounds' are untested."}, "notes": ["The surface stress is rough: in our test on one face of a metal, it went from 0.8 to 1.9 N/m with the mesh and the thickness.", "The cut breaks 11.6 Sr–Mg (3.56 to 3.67 Å), 11.6 Sr–Pd (3.24 to 3.29 Å), 7.7 Sr–Sr (3.87 Å) and 3.9 Mg–Pd (3.04 Å) bonds per nm², for the two new faces together.", "The slab is bare and stoichiometric. A learned potential (PET-OMat) chose its cut and starting positions, from which r²SCAN relaxed it. A reconstruction may have been missed, and no other thickness was tried."], "values": {"surface_energy_J_per_m2": 0.64, "work_function_eV": 2.62, "tensile_surface_stress_averaged_over_directions_N_per_m": 0.9, "outer_atoms_move_out_from_slab_middle_A": {"Pd": -0.34, "Sr": 0.13}}, "structure": {"cell": {"a": 7.646, "b": 4.453, "c": 8.794}, "sites": [["Sr", "4c", 0.0292, 0.25, 0.1782], ["Mg", "4c", 0.135, 0.25, 0.5593], ["Pd", "4c", 0.2797, 0.25, 0.8814]], "relaxed_in": "r²SCAN", "starting_structure": "a calculated one from the Materials Cloud three-dimensional crystals database, as copied in the data set Massive Atomic Diversity", "slab": {"atoms": 24, "thickness_A": 11.5, "surface_cell": {"a": 4.45, "b": 11.65, "gamma": 90.0}}}, "ground_state": {"method": "r²SCAN", "program": "dft", "energy_above_hull_meV_per_atom": 0, "magnetic_order": "none"}, "run_times": {"this_property": ["The learned potential PET-OMat, first guess at the structure, which DFT may not use (12 atoms): 13 s on 4 vCPUs (AMD EPYC).", "The learned potential PET-OMat, screening and relaxations of candidate slabs, 3 runs (at most 112 atoms): from 34 s (1 face) to 2.0 min (13 faces) on 16 vCPUs, summing to 3.3 min.", "r²SCAN relaxation in a fixed cell, 3 runs (24 atoms, cell with vacuum, 4 steps): from 27 s to 78 s (both of those: 45 k-points) on 16 vCPUs, summing to 2.5 min.", "r²SCAN single point, 6 runs: from 21 s (12 atoms, 819 k-points) to 59 s (24 atoms, 104 k-points, cell with vacuum) on 16 vCPUs (AMD EPYC), summing to 3.1 min.", "Together these used 2.4 vCPU-hours.", "These runs were for 3 cuts of its faces together."]}}